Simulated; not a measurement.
{"step": "RuCp2* → Ru(Cp)* + (Cp)*", "covered_by": "CH3*, 10 in the cell, or 6.2 a nm²", "abbreviations": {"Cp": "cyclopentadienyl, C5H5"}, "face": "RuAl(100)", "about": "Part of a network of reactions for the thermal atomic layer deposition of RuAl on itself. The slab was cut from the crystal at rev-vdW-DF2's lattice (a = 2.993 Å), and is 8.8 Å thick, with its lowest 57% of atoms held and Al outermost. In rev-vdW-DF2 it had the lowest surface energy of 8 endings of 5 low-index faces that aren't polar, each in its smallest cell, at chemical potentials midway between those of the film's equilibria with its two neighbouring solids. In rev-vdW-DF2's tests of this slab with Cl, CO and an adatom, a finer k-mesh than the energies' moved an energy of adsorption by up to 0.02 eV (0.9%), a wider cell (where the site was the same) by 0.02 eV (0.9%), and more held layers by 0.02 eV (1.2%), where the percentages are of those energies' mean size.", "method": "Plane-wave PAW DFT in our DFT code. rev-vdW-DF2 made the structures and vibrations, from starts that learned potentials proposed, and r²SCAN+rVV10, optB88-vdW and RPBE are single points on those structures. optB88-vdW is close kin to rev-vdW-DF2, so their agreement shows little. RPBE has no dispersion, so it binds large fragments too weakly, to the slab and to each other. A star marks what is adsorbed. Energies are electronic, with no zero-point energy unless they say so. PET-MAD ran with D3 dispersion. The slab is Al72Ru54, with its lowest 72 atoms held, in a cell of 1.61 nm² by 30 Å, with a dipole correction. Its k-mesh is 2×2 shifted for structures and 3×3 for energies, which are extrapolated from a Gaussian smearing of 0.2 eV. Each energy had a search for lower electronic states. rev-vdW-DF2's also tested for a magnet, and the other methods have spin only where it found one. In a bond or a structure the slab's atoms are marked (s) and the layer's (l), and z is from the slab's highest atom under the layer alone. Atoms count as bonded within 1.22 times the sum of their covalent radii plus 0.1 Å, and hollows of different stacking aren't told apart. Wavenumbers are with the slab held still, so by the reduced mass the stretch of a bond to one of its atoms is too low, by up to about half where that atom is much the lighter. The layer is held still too, so the stretch of a heavy atom's bond to one of its light atoms can be several times too low. The layer's copies are spectators, and whatever the equation names is added to them. Every structure has that same count, which stay whole on the slab but are arranged anew, and its energy is taken against the layer alone, as its own search arranged it, which needn't be the lowest way. What is added can squeeze the spectators into the rest of a small cell, which can cost more than on a wide face at this coverage. Only a metal atom that is added, bare or in a complex, may bond to spectators, and not if one of its ligands is their like. Any other bond to one counts as another species, and so as another step. Whether such a layer would form, or last at a process's temperature, isn't tested here. Each reactant and product is at its lowest found, in a cell of its own with the whole layer. But RuCp2* was sought by landing the free molecule, so a lower form may lie behind a barrier. A path may pass through such a form, and the values still count from the given one.", "the_layer_alone_in_rev-vdW-DF2": {"copies_by_their_bonds": {"C to 1 Al": 10}}, "search": "The learned potential PET-MAD began 32 scans, tried tops in 48 further arrangements of the spectators, and refined the lowest. DFT tried 2 of its lowest paths, and a lower one may exist. Moves between sites, of the spectators too, are taken to be faster than the step.", "known_errors": ["Against 15 barriers of small molecules on Ru, Rh, Ir and NiAl, derived from measurements (three are those of functionals that match molecular beams, one of them RPBE), the mean absolute error was 0.41 eV (46% of the mean size) in rev-vdW-DF2, 0.50 (55%) in r²SCAN+rVV10, 0.35 (39%) in optB88-vdW and 0.16 (18%) in RPBE. On average rev-vdW-DF2 put the 7 from the gas 0.56 eV (77%) too low, the 5 splittings on the surface 0.29 eV (31%) too low and the 3 recombinations 0.28 eV (22%) too high. In rev-vdW-DF2, 29 differences between them of over 0.2 eV (0.87 on average) were 58% off, and 86% had the right sign. So rev-vdW-DF2 missed our pass mark (0.2 eV and 25%, with differences under 50% off and 85% right in sign). RPBE met it. Trends between faces are barely tested. No measured case had a halogen, a precursor or a large ligand, or was on Mo or a silicide.", "In all 26 whole reactions that were checked against tabulated enthalpies (of metal halides, carbonyls and RuO₄), all four methods put the way from the gaseous precursor to the film too far uphill, by a mean 1.6 to 1.9 eV a molecule (47% to 57% of the mean size). Their spread doesn't show this error, and how it's shared among the steps is unknown.", "That check is of clean faces. Among spectators only two values were checked, water's binding among O on Ru and CO's barrier to burning among O on Rh (with 0.44 of a layer, against the measured 0.5), and the mean absolute error was 0.18 eV (20% of the mean size) in rev-vdW-DF2, 0.33 (37%) in r²SCAN+rVV10, 0.18 (21%) in optB88-vdW and 0.27 (30%) in RPBE. These are too few for a pass.", "A lower arrangement may exist. A fragment that is no step's reactant has seldom had such a start.", "Of 161 random states and tops on covered faces, a search twice as long from another seed found one lower by over 0.1 eV for 29 (18%), by 1.12 eV at most, and only a higher one for 25. It found one for 1 of the 2 that had none.", "In 14 random cases with no spin in the narrower cells, VASP's r²SCAN+rVV10 gave the saddles' heights over their two ends within 0.008 eV of this program's on average (1.0% of their mean size), and 0.04 eV at worst."], "outcome": "The top is a saddle that was converged on DFT's forces, with a negative curvature along its mode. DFT relaxations from its two sides gave the structures before and after it. Those could stop at 0.05 eV/Å, so either may be a shelf and no true minimum. It's the highest point of a path of several stages, not all of which DFT followed.", "top_above_the_reactants_eV": {"covered": {"rev-vdW-DF2": 2.3, "r²SCAN+rVV10": 2.44, "optB88-vdW": 2.23, "RPBE": 2.6, "range": "0.37 eV, 15% of their mean size (0.21 eV without RPBE)"}, "clean": {"rev-vdW-DF2": 1.72, "r²SCAN+rVV10": 1.97, "optB88-vdW": 1.66, "RPBE": 2.08}}, "top_above_the_free_molecule_eV": {"covered": {"rev-vdW-DF2": 1.63, "r²SCAN+rVV10": 1.62, "optB88-vdW": 1.41, "RPBE": 3.62, "range": "2.21 eV, 107% of their mean size (0.22 eV without RPBE)", "signs": "agree"}, "clean": {"rev-vdW-DF2": 1.18, "r²SCAN+rVV10": 1.38, "optB88-vdW": 1.03, "RPBE": 2.25}}, "rates": {"about": "By transition-state theory, at kT/h over the highest in free energy of the top and the two sides, with no tunnelling, diffusion or count of equivalent paths. Where two fragments meet, a constant is per site, and is to be multiplied by both coverages. The adsorbate's atoms vibrate harmonically on a rigid slab, with imaginary modes and those under 50 cm⁻¹ raised to that, which understates the entropy of what is loosely bound. They leave out the layer's own vibrations and the entropy of its arrangements. The products apart have no energy here, so no rise to them is counted.", "°C": [200, 300, 400], "forward": {"rev-vdW-DF2_zero_point_change_to_the_top_eV": -0.15, "rev-vdW-DF2_prefactor_over_the_top_at_300_°C_per_s": "1.5e+12", "log10_rate_constant_per_s": {"rev-vdW-DF2": [-10.8, -6.8, -3.9], "r²SCAN+rVV10": [-12.3, -8.0, -4.9], "optB88-vdW": [-10.1, -6.1, -3.4], "RPBE": [-14.0, -9.4, -6.1], "range": [3.9, 3.3, 2.7], "range_without_RPBE": [2.2, 1.9, 1.5]}}, "from_the_gas": {"about": "Of an ideal gas that is trapped at every collision, and then either leaves or takes this step, on 15 sites a nm². It assumes a free way to where the path begins, which may be a ready hole in the layer, so the real chance may be orders of magnitude lower.", "collisions_per_site_and_s_at_10_Pa": [5300.0, 4800.0, 4500.0], "log10_chance_per_collision_if_the_way_in_is_free": {"rev-vdW-DF2": [-21.2, -18.1, -16.0], "r²SCAN+rVV10": [-21.0, -18.0, -15.8], "optB88-vdW": [-18.8, -16.2, -14.3], "RPBE": [-42.4, -35.6, -30.9], "range": [23.6, 19.4, 16.6], "range_without_RPBE": [2.4, 1.9, 1.7]}}}, "in_rev-vdW-DF2": {"apart": {"RuCp2*": "no bond to the slab"}, "along_the_path": {"before": {"eV_against_the_top_on_the_structures_mesh": -0.6, "parting_Ru1–C2_Å": 2.35, "bonded": "C to 1 Al (×3)"}, "top": {"eV_against_the_top_on_the_structures_mesh": 0.0, "parting_Ru1–C2_Å": 2.75, "bonded": "C to 1 Al (×3); Ru to a spectator's C"}, "after": {"eV_against_the_top_on_the_structures_mesh": -0.62, "parting_Ru1–C2_Å": 4.06, "bonded": "no bond to the slab; Ru to a spectator's C (×2)"}}, "at_the_top": {"bonds_to_the_slab_Å": {"C2–Al(s)": [2.06], "C4–Al(s)": [2.13], "C10–Al(s)": [2.15]}, "own_bonds_Å": {"Ru1–H3": 1.82, "C2–H3": 1.17, "C2–C4": 1.54, "C4–C6": 1.46, "C6–C8": 1.38, "C2–C10": 1.54, "C8–C10": 1.46, "Ru1–C12": 2.11, "Ru1–C14": 2.13, "C12–C14": 1.43, "Ru1–C16": 2.11, "C14–C16": 1.44, "Ru1–C18": 2.14, "C16–C18": 1.44, "Ru1–C20": 2.12, "C12–C20": 1.45, "C18–C20": 1.43}, "bader_charge_e": -1.18, "bader_charges_e": {"Ru1": 0.61, "C2": -0.56, "C4": -0.49, "C6": -0.16, "C8": -0.16, "C10": -0.49, "C12": -0.08, "C14": -0.08, "C16": -0.08, "C18": -0.08, "C20": -0.09}, "work_function_eV": {"the_layer_alone": 5.01, "with_it": 4.07}, "wavenumbers_cm-1": "19 40 48 62 84 128 133 144 213 224 288 326 410 418 441 454 556 558 563 590 731 740 785 790 798 800 807 820 826 842 868 877 883 889 973 974 988 1013 1018 1034 1038 1082 1092 1184 1235 1235 1313 1335 1337 1348 1379 1393 1442 2213 2992 3005 3116 3122 3126 3132 3135 3139 3148", "to_the_nearest_spectators_Å": ["Ru1–C(l) 2.33", "H11–H(l) 1.96", "H7–H(l) 1.99", "H9–H(l) 2.00"], "structure_Å": "Ru1 0.00 0.00 3.62; C2 -1.71 -0.86 1.65; H3 -1.11 -1.05 2.64; C4 -2.66 -2.08 1.70; H5 -2.30 -2.97 2.23; C6 -3.97 -1.56 2.09; H7 -4.82 -2.19 2.37; C8 -3.97 -0.18 2.11; H9 -4.82 0.44 2.40; C10 -2.67 0.34 1.73; H11 -2.32 1.24 2.27; C12 1.14 -0.15 5.39; H13 2.19 -0.41 5.41; C14 0.59 1.17 5.30; H15 1.16 2.10 5.23; C16 -0.84 1.05 5.24; H17 -1.55 1.87 5.14; C18 -1.18 -0.35 5.37; H19 -2.19 -0.76 5.34; C20 0.04 -1.09 5.44; H21 0.13 -2.18 5.50; Al(s) -0.83 -0.86 -0.21; Al(s) -2.87 -2.90 -0.25; Al(s) -2.88 1.18 -0.23; C(l) 1.19 1.02 1.90; H(l) -1.32 2.91 2.50; H(l) -6.78 -1.83 2.31; H(l) -6.80 0.14 2.33"}}, "notes": ["On the clean face, the saddle's mode hardly changes the reacting Ru–C distance, so it's mainly another motion, such as a turn, a slide or an approach to the slab.", "In RPBE the reactant lies above the free molecule at this structure, so barriers and rates from that state mean little there."], "doubts": ["Some of these results are doubtful; see the notes after them."], "notes_on_the_results": {"doubts": ["On a rigid slab the saddle has no imaginary mode, so its lowest one is left out of the rates."]}, "run_times": ["a search for a fragment's layers with the learned potential PET-MAD (214 atoms): 13,337 s on 16 vCPUs (Intel Xeon).", "anneals by molecular dynamics, and relaxations with a learned potential, and not DFT (166 atoms): 128 s on one shared H100.", "relaxations with a learned potential, and not DFT (166 atoms): 1 s on one shared H100.", "rev-vdW-DF2 relaxation of a slab in our DFT code, 4 runs (166 atoms): 156 to 810 s each on 16 vCPUs (AMD EPYC, Intel Xeon).", "rev-vdW-DF2 single point on a slab in our DFT code, with a search for lower electronic states, 4 runs (166 to 187 atoms): 47 to 660 s each on 16 vCPUs (AMD EPYC, Intel Xeon).", "a search for a fragment's poses with the learned potential PET-MAD (147 atoms): 1,067 s on 16 vCPUs (AMD EPYC).", "a search for a step's saddles with the learned potential PET-MAD, 2 runs (147 to 187 atoms): 3,409 to 7,979 s each on 16 vCPUs (AMD EPYC, Intel Xeon).", "a search for a fragment's poses among spectators with the learned potential PET-MAD (187 atoms): 878 s on 16 vCPUs (Intel Xeon).", "rev-vdW-DF2 search for a saddle and its ends in our DFT code, with the learned potential PET-MAD choosing the steps (187 atoms): 3,775 s on 16 vCPUs (AMD EPYC).", "r²SCAN+rVV10 single point on a slab in our DFT code, with a search for lower electronic states, 2 runs (166 to 187 atoms): 341 to 985 s each on 16 vCPUs (Intel Xeon).", "optB88-vdW single point on a slab in our DFT code, with a search for lower electronic states, 2 runs (166 to 187 atoms): 135 to 206 s each on 16 vCPUs (Intel Xeon).", "RPBE single point on a slab in our DFT code, with a search for lower electronic states, 2 runs (166 to 187 atoms): 132 to 164 s each on 16 vCPUs (AMD EPYC, Intel Xeon).", "rev-vdW-DF2 force constants of an adsorbate by finite differences in our DFT code, 4 runs (187 atoms): 1,192 to 3,142 s each on 16 vCPUs (AMD EPYC, Intel Xeon)."]}